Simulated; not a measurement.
{"formula": "Cs2NaMoF6", "space_group": "Fm-3m", "property": "refractive index and optical absorption", "method": {"name": "r²SCAN+U by independent particles, moved to HSE06's gap, without excitons, local fields, phonons or spin–orbit coupling", "program": "dft", "known_error": "We have no test on magnets, and in our tests on 54 other crystals with direct gaps over 1.2 eV, it missed the refractive index measured below the gap by 3% on average."}, "notes": ["In a magnet one shift for all transitions is crude, and those within an ion's own shell, which colour many such crystals, are missing.", "The onsets share the error of HSE06's gap. In our one test on a magnet of a 4d or 5d metal HSE06's gap was about 2 eV wider than the measured one, and in 44 magnetic insulators of 3d metals it missed by 0.7 eV on average.", "The remaining notes are on the crystal's structure and ground state.", "The gap in r²SCAN+U may be too narrow, but a U on Mo or W can also open a gap in a crystal that is really a metal.", "r²SCAN+U can choose the wrong magnetic order, or give one to a crystal that really has none."], "caution": "The crystal's structure or ground state is in some doubt; see the notes after the results.", "values": {"refractive_index_at_long_wavelengths": 1.59, "electronic_permittivity": 2.51, "refractive_index_at_589_nm": 1.6, "abbe_number": 65, "onset_of_direct_absorption_at_1_per_μm_eV": 7.79, "onset_above_band_gap_eV": 3.29, "onset_of_direct_absorption_at_10_per_μm_eV": 8.17, "direct_absorption_at_589_nm_per_μm": 0, "efficiency_of_an_ideal_solar_cell_0.5_μm_thick_by_direct_absorption_percent": 0.0}, "structure": {"cell": {"a": 8.847}, "sites": [["Cs", "8c", 0.25, 0.25, 0.25], ["Na", "4a", 0, 0, 0], ["Mo", "4b", 0.5, 0.5, 0.5], ["F", "24e", 0.2652, 0, 0]], "relaxed_in": "r²SCAN+U (U = 2.7 eV on Mo)", "starting_structure": "a calculated one from the Materials Project"}, "ground_state": {"method": "r²SCAN+U", "program": "dft", "energy_above_hull_meV_per_atom": 0, "magnetic_order": "ferromagnetic", "kind_of_order_is_decided_in_this_method": false}, "notes_on_the_results": {"notes": ["Every transition is moved down by 0.06 eV, which makes the least direct gap 4.91 eV, as in HSE06. The band gap in HSE06 is 4.49 eV, and without a phonon or the flip of a spin nothing is absorbed between the two.", "The transition across r²SCAN+U's least direct gap, at X, is forbidden or nearly so: its Kane energy 2|p|²/m is under 0.01 eV. No transition at that point up to 3.0 eV higher has a mean Kane energy of 1 eV.", "Direct absorption that is under 1 per μm, but can still matter in a thick piece, begins at the least direct gap of 4.91 eV.", "Up to 12 eV, the mean ε₂, smoothed by 0.1 eV, has peaks of 2.3 at 8.5 eV, 3.1 at 9.4 eV and 3.7 at 10.5 eV.", "The remaining notes are on the crystal's structure and ground state.", "The magnetic order is undecided, since the lowest states are too close to rank with confidence."]}, "run_times": {"this_property": ["HSE06 single point with band energies (10 atoms, 3×3×3 k-mesh, bands at 4 k-points, spin-polarised): 11 s on 16 vCPUs (AMD EPYC).", "PBEsol+U single point (10 atoms, 16 k-points, spin-polarised): 6 s on 4 vCPUs (Intel Xeon Platinum 8124M).", "HSE06 single point (10 atoms, 3×3×3 k-mesh, spin-polarised): 16 s on 16 vCPUs (AMD EPYC).", "r²SCAN+U single point with independent-particle optics (10 atoms, 6×6×6 k-mesh, 84 bands, k·p interpolation between the k-points, spin-polarised): 21 s on 4 vCPUs (AMD EPYC).", "r²SCAN+U single point with independent-particle optics (10 atoms, 6×6×6 k-mesh, 1 k-point for the optics, 27 empty bands, spin-polarised): 12 s on 4 vCPUs (AMD EPYC).", "Together these used 9.8 vCPU-minutes."]}}